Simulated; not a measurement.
{"formula": "C6H7BrO4", "space_group": "P-1", "property": "spin–orbit splittings at the band edges", "method": {"name": "r²SCAN with spin–orbit coupling", "program": "dft", "known_error": "In our tests on 11 semiconductors with no atom heavier than tellurium, r²SCAN's split-off energies were typically 5% under the measured ones (in Carrier and Wei, arXiv:cond-mat/0403409), while its gaps are usually too narrow, and its spin splittings have had only one test against measurement (Sakano et al., arXiv:1205.3005)."}, "notes": ["The bands, and so the gap, were made self-consistent with spin–orbit coupling, with no atom moved.", "The crystal has an inversion, which with time reversal keeps every level twofold, so no band's spins are split.", "Coordinates of k are in the reciprocal axes of the conventional cell.", "The remaining notes are on the crystal's structure and ground state.", "In a crystal of molecules, the gap in r²SCAN+rVV10 was typically 35 to 45% narrower than by G₀W₀ in our tests."], "structure": {"cell": {"a": 5.929, "b": 6.199, "c": 11.453, "alpha": 81.48, "beta": 88.43, "gamma": 62.07}, "sites": [["C", "2i", 0.1092, 0.4292, 0.2226], ["C", "2i", 0.142, 0.3112, 0.6803], ["C", "2i", 0.1487, 0.3464, 0.8126], ["C", "2i", 0.1455, 0.1489, 0.9057], ["C", "2i", 0.1576, 0.0742, 0.6546], ["C", "2i", 0.3061, 0.3952, 0.602], ["H", "2i", -0.0076, 0.108, 0.8844], ["H", "2i", 0.0101, 0.0398, 0.699], ["H", "2i", 0.1132, 0.2126, 0.9913], ["H", "2i", 0.1328, 0.0843, 0.5598], ["H", "2i", 0.3276, 0.9807, 0.9107], ["H", "2i", 0.3448, 0.922, 0.6851], ["H", "2i", 0.3778, 0.7154, 0.4716], ["O", "2i", 0.123, 0.4814, 0.3324], ["O", "2i", 0.2292, 0.6134, 0.562], ["O", "2i", 0.2631, 0.2605, 0.1781], ["O", "2i", 0.4725, 0.7849, 0.4165], ["Br", "2i", 0.3995, 0.443, 0.8593]], "relaxed_in": "r²SCAN+rVV10", "starting_structure": "a measured one from the Crystallography Open Database"}, "values": {"r²SCAN_gap_without_the_coupling_eV": 4.56, "r²SCAN_gap_with_the_coupling_eV": 4.54, "valence_top_at": "near k = (0.29, 0.02, 0.12)", "conduction_bottom_at": "zone-boundary point k = (0, 0.5, 0)", "valence_spin_splitting_meV": 0, "valence_spin_splitting_coefficient_α_eV_Å": 0, "conduction_spin_splitting_meV": 0, "conduction_spin_splitting_coefficient_α_eV_Å": 0}, "ground_state": {"method": "r²SCAN+rVV10", "program": "dft", "energy_above_hull_meV_per_atom": 231, "magnetic_order": "none"}, "notes_on_the_results": {"notes": ["Without the coupling, neither edge is a threefold level that lies clear of the other bands, so no split-off energy is given.", "The remaining notes are on the crystal's structure and ground state.", "Its volume ends 6% smaller than in the measured structure from which it began. The calculation leaves out thermal and zero-point expansion."]}, "run_times": {"this_property": ["r²SCAN single point, 2 runs (36 atoms): 5 s (32 k-points) and 11 s (120 k-points) on 16 vCPUs (AMD EPYC).", "r²SCAN single point with band energies, 3 runs (36 atoms, 32 k-points): from 6 s (bands at 45 k-points) to 10 s (bands at 134 k-points) on 16 vCPUs (AMD EPYC), summing to 23 s.", "r²SCAN+SOC single point with band energies (36 atoms, 32 k-points, with a search for the band edges over many further k-points): 16 s on 16 vCPUs (AMD EPYC).", "Together these used 15 vCPU-minutes."]}}